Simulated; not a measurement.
{"formula": "SrScSb", "space_group": "I4/mmm", "property": "magnetic moments under pressure", "method": {"name": "r²SCAN+rVV10, from cells of slightly less and more volume with the shape and atoms relaxed, at 0 K", "program": "dft", "known_error": "In our tests of r²SCAN on three strongly magnetic metals, the net moment's fall with pressure was within 12% of the measured one in two of them, but three times too small in YFe₂, and in 29 crystals whose d ln m/d ln V was 1 or more, another meta-GGA found no magnetic order in half, and typically differed by a factor of two in the rest."}, "notes": ["The values leave out spin–orbit coupling.", "The remaining notes are on the crystal's structure and ground state.", "r²SCAN+rVV10 can give a metal moments that are too large, or that the real one lacks, and can choose the wrong order."], "caution": "The crystal's structure or ground state is in some doubt; see the notes after the results.", "values": {"log_moment_slope_with_log_volume": 0.22, "hydrostatic_bulk_modulus_GPa": 48.4}, "structure": {"cell": {"a": 4.634, "c": 16.783}, "sites": [["Sr", "4e", 0, 0, 0.172], ["Sc", "4c", 0, 0.5, 0], ["Sb", "4e", 0, 0, 0.3778]], "relaxed_in": "r²SCAN+rVV10", "starting_structure": "a calculated one from the Alexandria database"}, "ground_state": {"method": "r²SCAN+rVV10", "program": "dft", "energy_above_hull_meV_per_atom": 26, "magnetic_order": "ferromagnetic", "kind_of_order_is_decided_in_this_method": false}, "notes_on_the_results": {"notes": ["With 2% less and more volume (steps of 0.02 in ln V), and the shape and atoms relaxed, in the same magnetic order, the pressure changes by +1.01 and −0.92 GPa, which is a bulk modulus of 48.4 GPa. Each 1% of volume changes a by 0.32% and c by 0.36%.", "The integral of the spin density's size, which is 0.29 μB per atom, changes by −0.38% when squeezed and by +0.49% when stretched, so d ln m/d ln V is 0.22. The net moment changes by −0.002 and +0.003 μB per formula unit.", "The remaining notes are on the crystal's structure and ground state.", "The magnetic order is undecided, since the lowest states are too close to rank with confidence."]}, "run_times": {"this_property": ["r²SCAN+rVV10 relaxation in a fixed cell, 7 runs (6 atoms, 512 k-points, spin-polarised): from 8 s to 32 s (both of those: 2 steps) on 16 vCPUs, summing to 1.8 min."]}}